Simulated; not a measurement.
{"formula": "K2ZnCl4", "space_group": "Pna2_1", "property": "large polarons", "method": {"name": "r²SCAN+rVV10, by Fröhlich's model and Feynman's solution of it, from the band masses, the Born charges and the vibrations at Γ, with the response to a field in r²SCAN", "program": "dft", "known_error": "In our tests on six simple semiconductors and halides, the electrons' coupling lay within 20% of the value that follows from measurements in five (listed by Devreese, arXiv:cond-mat/0004497) and was half of it in CuCl (whose measured phonon we took from memory), and holes, edges of d or f bands and compounds of Pb, Bi or Po weren't tested."}, "notes": ["Masses are in electron masses, at the polar phonons' energy from each band edge, and α is the Fröhlich coupling. The model leaves out short-range forces, which can trap a carrier whatever its α.", "The remaining notes are on the crystal's structure and ground state.", "The gap of a halide in r²SCAN+rVV10 is typically 25 to 35% too narrow, by our tests."], "caution": "Some of these results are doubtful; see the notes after them.", "values": {"electron_frohlich_coupling": null, "electron_polaron_binding_meV": null, "electron_polaron_mass_m_e": null, "hole_frohlich_coupling": null, "hole_polaron_binding_meV": null, "hole_polaron_mass_m_e": null, "mean_longitudinal_polar_phonon_meV": null}, "structure": {"cell": {"a": 8.83, "b": 12.405, "c": 7.012}, "sites": [["K", "4a", 0.0192, 0.1787, 0], ["K", "4a", 0.1156, 0.4304, 0.4989], ["Zn", "4a", 0.2162, 0.0746, 0.4978], ["Cl", "4a", 0.0362, 0.9205, 0.9932], ["Cl", "4a", 0.1766, 0.6534, 0.7417], ["Cl", "4a", 0.1861, 0.4051, 0.9982], ["Cl", "4a", 0.1785, 0.6542, 0.2541]], "relaxed_in": "r²SCAN+rVV10", "starting_structure": "a calculated one from the Materials Project"}, "ground_state": {"method": "r²SCAN+rVV10", "program": "dft", "energy_above_hull_meV_per_atom": 8, "magnetic_order": "none"}, "notes_on_the_results": {"notes": ["A vibration at Γ is imaginary, at 35i cm⁻¹, so the crystal would distort. That vibration's kinetic energy is 79% Cl and 19% K.", "ε∞ is 2.53. What follows is for the undistorted crystal, and leaves out any vibration that stays imaginary with the long wave's own field. By the others, 1/ε∞ − 1/ε₀, as a mean over directions, is 0.353. The longitudinal polar modes that screen most lie between 2 and 39 meV. One mean stands for them only roughly. Of all this, only ε∞ counts as a value.", "Electrons, at Γ: the conductivity mass is 0.45, and α uses ⟨√m⟩² = 0.45. Summed over the polar modes, α is 9.32, and with a mean phonon of 11 meV the length √(ħ/2mω) is 27.6 Å. The polaron is bound by 136 meV, and its mass is 34. The polaron's binding and mass are unsure, since so strongly coupled a carrier may well trap itself and hop, which a large polaron's model doesn't describe. None of these numbers for the electrons counts as a value, since the crystal would distort.", "Holes, at Γ: the conductivity mass is 1.2, and α uses ⟨√m⟩² = 1.9. Summed over the polar modes, α is 18.63, and with a mean phonon of 11 meV the length √(ħ/2mω) is 13.3 Å. The polaron is bound by 442 meV, and its mass is 22000. With the band's anisotropy, the coupling is taken to add to the polaron's mass as α = 31.33 would in a round band. By direction and band, the masses run from about 0.45 to 6.6 or more, so one mass stands for them only roughly. The polaron's binding and mass are unsure, since so strongly coupled a carrier may well trap itself and hop, which a large polaron's model doesn't describe. None of these numbers for the holes counts as a value, since the crystal would distort.", "The remaining notes are on the crystal's structure and ground state.", "The crystal's structure is within 0.1 Å of space group Pnma.", "The crystal lies 8 meV per atom above another structure of this formula, in space group Pna2_1."]}, "run_times": {"this_property": ["r²SCAN+rVV10 finite-difference Γ-point phonons with their ground state (28 atoms, 18 k-points): 4.5 min on 16 vCPUs (Intel Xeon).", "r²SCAN DFPT permittivity and Born charges with their ground state (28 atoms, 18 k-points, further k-points of its own for the field's response): 54 s on 16 vCPUs (Intel Xeon).", "r²SCAN+rVV10 single point with band energies (28 atoms, 18 k-points, bands at 56 k-points): 77 s on 16 vCPUs (Intel Xeon).", "Together these used 1.8 vCPU-hours."]}}